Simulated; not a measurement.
{"material": "amorphous SiO₂/largely crystalline HfO₂ with an oxide layer of 75% P and 25% Pr", "family": "dipole layers between amorphous silica and largely crystalline hafnia", "design": {"dopant": "P", "codopant": "Pr", "share": 25}, "added_cations_1e14_per_cm2": {"P": 5.44, "Pr": 1.81}, "method": "Learned potentials made this structure. NEP89 quenched the two films, and PET-MAD relaxed them, and then, with every mass set to 25 u, melted the middle of the stack at 5000 K, held it at 3200 K for 4.5 ps, cooled it to 1400 K in 9 ps and then to 100 K, and relaxed it. r²SCAN in our DFT code at 500 eV (PAW, Γ point, dipole correction) then relaxed it for up to 12 steps, towards 0.12 eV/Å. Atoms tagged 0 stayed where the potentials put them, and those tagged 2 moved as one body. The undoped stacks' and crystalline oxides' values were calculated beforehand in our DFT code, with the same PAW files. A threshold shift is the vacuum step of a blank, which is the same stack with a layer of HfO₂, less this stack's. The learned potential is poor for open 4f shells, so it melted La in place of Pr, and only the DFT relaxation tells the two apart. There Pr is trivalent, with its 4f electrons held in the core, so their levels are left out of the gap. In trials with P alone, no chain of bonds joined the silica to the hafnia in 3 of 16 cells. The shift of such a cell is that of two separate faces with the oxide between them, and not of a bonded gate stack.", "check_against_measurements": "This method missed its check: for six elements, differences between mean shifts were 0.32 V off, where 0.25 was allowed and predicting no change gives 0.44. That supports a large change's direction, and not its size. The other quantities are unchecked. No measured shift was compared for P. No measured shift was compared for Pr.", "limits": "There is no silicon channel, gate metal or fixed charge, and the layer was put at the interface by hand. The potentials have no explicit long-range electrostatics. PET-MAD's energies favour large dipoles more than r²SCAN's do, so it probably exaggerates differences between layers. The slab's free faces can set its gap. The melt's height is fixed by an assumed volume for each oxide, which the added thickness mostly repeats.", "note": "This is one small glass. Its step scatters from glass to glass by 0.6 to 1.2 V, depending on the layer, so only the mean of many is a prediction. A state's shares are as our DFT code divides it among the atoms, and another division would give other shares.", "caution": "Some of these results are doubtful; see the notes after them.", "zero_of_the_shifts": "The blank only adds HfO₂ to HfO₂, which should shift nothing, yet its vacuum step lies 0.26 ± 0.05 V from that of the stack with no layer, for an unknown cause. So the zero of these shifts is unsure by about that much, and those from the blank were mostly more negative than the measured ones.", "threshold_shift_of_all_cells_V": {"mean": -0.481, "standard_error": 0.098, "cells": 127, "mean_from_the_stack_with_no_layer": -0.208}, "r2SCAN": {"vacuum_step_hafnia_less_silica_eV": -0.485, "slab_gap_eV": 4.296, "highest_filled_state_shares": {"Si": 0.0, "O": 0.94, "Hf": 0.05, "P": 0.0, "Pr": 0.0}, "lowest_empty_state_shares": {"Si": 0.0, "O": 0.44, "Hf": 0.56, "P": 0.0, "Pr": 0.0}, "threshold_shift_V": -1.115, "largest_force_left_eV_per_angstrom": 0.087, "dopants": {"P": {"effective_coordination_number": 3.93, "oxygen_bond_angstrom": 1.535, "share_of_its_oxygens_on_Si": 0.25, "share_of_its_oxygens_on_Hf": 0.54}, "Pr": {"effective_coordination_number": 5.27, "oxygen_bond_angstrom": 2.394, "share_of_its_oxygens_on_Si": 0.1, "share_of_its_oxygens_on_Hf": 0.4}}, "Si_O_Si_bridges": 43, "oxygens_on_one_Si": 10, "O_O_bonds": 0}, "structure_from_the_learned_potentials": {"cell_angstrom": [10.5, 10.5, 30.0], "elements": "Si Si Si Si O Si O O O O O O O O Si O Si O O O O Si Si O Si O Si Si O Si O Si O O Si O O Si Si O Si O O O Si O Si O O O O O O O O Si O O O Si O O O O O O Si O O O Si O O O O Hf Hf Hf O O Hf O Hf O Hf O O Hf O O Hf Hf O O Hf Hf O O Hf Hf O O O O Hf O O Hf O Hf O O Hf O O O O O O O Hf O O O O Hf Hf O O O O O Hf Hf O O O O O O O O Hf Hf O O O O P O P P P O O O O O O Pr O Pr P O O O P O O O", "tags": "10110101010010101001100110010000001010010001110011011111001011010101111012222222211112211112212111111122111221212121221211121121221112221212222211111111111111111111111111", "positions_angstrom": [[5.419, 0.994, 11.074], [0.029, 0.477, 6.285], [4.37, 5.073, 14.353], [1.395, 0.905, 9.89], [0.359, 4.674, 5.646], [0.042, 3.56, 10.643], [9.82, 3.483, 7.668], [9.046, 0.327, 12.818], [0.684, 6.24, 7.856], [4.422, 0.908, 12.416], [0.181, 1.954, 5.634], [3.672, 9.9, 7.937], [10.222, 7.152, 10.289], [10.15, 7.222, 5.657], [4.609, 3.8, 9.64], [7.643, 7.976, 5.735], [10.336, 6.006, 9.174], [6.54, 6.491, 7.533], [8.519, 3.264, 5.365], [4.86, 10.378, 10.076], [2.844, 8.542, 10.077], [5.299, 6.483, 8.545], [2.772, 0.63, 7.336], [3.319, 4.825, 13.157], [8.31, 10.205, 11.547], [7.267, 3.893, 7.587], [9.726, 9.904, 8.806], [2.448, 4.873, 11.777], [4.418, 3.445, 8.036], [9.18, 8.419, 6.162], [9.658, 9.838, 5.486], [4.358, 3.107, 6.466], [4.987, 6.878, 5.454], [2.139, 1.494, 8.564], [9.467, 6.011, 14.431], [1.559, 10.446, 6.494], [2.404, 0.59, 11.122], [0.732, 6.16, 6.226], [6.57, 6.749, 5.945], [5.199, 7.961, 9.193], [3.713, 6.039, 6.117], [9.44, 8.628, 7.781], [3.912, 6.239, 7.721], [6.262, 1.409, 14.843], [4.132, 9.172, 9.311], [2.372, 6.513, 11.597], [8.556, 4.02, 8.542], [9.779, 0.637, 7.73], [5.099, 3.595, 14.397], [9.777, 6.528, 12.909], [2.232, 6.563, 5.724], [0.416, 2.016, 10.452], [5.444, 5.228, 9.605], [8.539, 8.568, 11.805], [8.926, 3.46, 10.105], [9.904, 7.691, 11.794], [7.074, 5.351, 5.294], [8.817, 5.601, 8.865], [9.008, 4.485, 14.536], [9.993, 3.36, 6.057], [0.651, 4.715, 9.702], [5.336, 2.493, 10.39], [3.708, 4.437, 5.769], [0.681, 9.992, 9.526], [3.584, 1.677, 6.377], [0.998, 4.07, 11.96], [7.146, 3.866, 5.963], [3.293, 4.135, 10.567], [2.212, 0.774, 13.65], [8.658, 10.269, 9.942], [2.276, 8.131, 11.538], [5.812, 2.971, 5.732], [8.888, 6.244, 18.982], [0.757, 6.558, 24.653], [7.76, 6.558, 24.646], [4.26, 10.439, 23.175], [6.009, 2.604, 24.276], [7.759, 10.441, 23.177], [6.009, 4.074, 22.883], [9.512, 6.602, 22.69], [9.508, 2.603, 24.282], [8.516, 2.801, 20.666], [5.996, 9.475, 19.726], [8.162, 3.54, 18.166], [2.591, 10.056, 20.111], [6.01, 6.602, 22.69], [9.51, 4.074, 22.892], [4.385, 6.694, 17.447], [2.239, 8.117, 20.133], [5.589, 5.287, 18.281], [1.447, 5.053, 16.58], [7.76, 5.189, 23.173], [7.755, 3.751, 24.703], [0.242, 6.243, 15.426], [0.76, 5.191, 23.178], [9.193, 3.492, 16.245], [2.563, 6.019, 18.171], [0.772, 0.034, 21.025], [6.169, 3.332, 18.172], [2.356, 6.17, 20.294], [5.997, 3.876, 20.171], [6.464, 8.592, 14.257], [2.506, 1.354, 22.693], [2.508, 9.327, 22.892], [9.636, 1.089, 20.506], [0.399, 5.666, 20.76], [3.487, 0.278, 16.147], [0.757, 10.441, 23.179], [6.011, 1.351, 22.693], [6.017, 6.06, 20.276], [2.506, 6.605, 22.695], [9.548, 8.845, 19.34], [4.259, 5.19, 23.174], [4.223, 5.734, 21.045], [4.261, 6.556, 24.648], [10.372, 4.54, 17.689], [9.508, 9.326, 22.887], [4.26, 3.749, 24.701], [7.388, 9.598, 18.238], [6.01, 9.323, 22.886], [6.639, 2.174, 20.909], [7.724, 0.24, 20.999], [7.155, 7.942, 20.58], [0.759, 1.308, 24.653], [7.001, 3.494, 16.052], [9.062, 7.255, 20.586], [2.509, 2.603, 24.279], [4.34, 10.021, 18.484], [7.758, 9.0, 24.703], [0.756, 9.001, 24.704], [4.442, 10.154, 21.011], [5.613, 6.159, 14.036], [9.416, 4.409, 19.553], [2.508, 7.853, 24.28], [4.26, 8.998, 24.702], [0.759, 3.751, 24.706], [3.596, 5.467, 15.736], [7.759, 1.308, 24.652], [6.141, 1.49, 19.174], [4.258, 1.307, 24.647], [2.509, 4.076, 22.889], [9.509, 1.354, 22.696], [6.01, 7.852, 24.276], [9.508, 7.852, 24.276], [0.784, 8.542, 12.04], [0.873, 3.505, 15.522], [6.839, 0.448, 11.584], [3.47, 8.38, 16.805], [3.356, 9.822, 17.298], [6.016, 7.12, 16.262], [3.011, 0.249, 12.522], [8.941, 9.682, 18.177], [1.952, 2.85, 19.31], [4.896, 2.604, 16.693], [7.912, 5.437, 21.061], [9.373, 9.391, 16.759], [1.99, 10.094, 18.013], [9.36, 0.637, 18.568], [9.441, 1.622, 15.829], [1.393, 1.344, 15.936], [0.407, 2.718, 19.756], [8.087, 10.409, 14.856], [6.527, 7.214, 14.839], [2.027, 2.999, 17.776], [8.045, 6.816, 14.851], [5.136, 7.642, 19.148], [5.806, 2.696, 15.456], [2.686, 1.607, 19.747], [3.18, 9.176, 12.518], [2.484, 4.074, 19.992]]}, "structure_after_r2SCAN": {"cell_angstrom": [10.5, 10.5, 30.0], "elements": "Si Si Si Si O Si O O O O O O O O Si O Si O O O O Si Si O Si O Si Si O Si O Si O O Si O O Si Si O Si O O O Si O Si O O O O O O O O Si O O O Si O O O O O O Si O O O Si O O O O Hf Hf Hf O O Hf O Hf O Hf O O Hf O O Hf Hf O O Hf Hf O O Hf Hf O O O O Hf O O Hf O Hf O O Hf O O O O O O O Hf O O O O Hf Hf O O O O O Hf Hf O O O O O O O O Hf Hf O O O O P O P P P O O O O O O Pr O Pr P O O O P O O O", "tags": "10110101010010101001100110010000001010010001110011011111001011010101111012222222211112211112212111111122111221212121221211121121221112221212222211111111111111111111111111", "positions_angstrom": [[5.406, 1.0, 11.065], [0.029, 0.477, 6.285], [4.494, 4.935, 14.11], [1.381, 0.912, 9.88], [0.359, 4.674, 5.646], [0.01, 3.562, 10.648], [9.82, 3.483, 7.668], [9.101, 0.347, 12.702], [0.684, 6.24, 7.856], [4.405, 0.884, 12.398], [0.181, 1.954, 5.634], [3.672, 9.9, 7.937], [10.218, 7.27, 10.175], [10.15, 7.222, 5.657], [4.593, 3.802, 9.626], [7.643, 7.976, 5.735], [10.323, 6.039, 9.163], [6.54, 6.491, 7.533], [8.519, 3.264, 5.365], [4.86, 10.373, 10.069], [2.839, 8.521, 10.043], [5.299, 6.483, 8.545], [2.772, 0.63, 7.336], [3.385, 4.758, 12.97], [8.3, 10.22, 11.487], [7.267, 3.893, 7.587], [9.726, 9.904, 8.806], [2.412, 4.85, 11.682], [4.418, 3.445, 8.036], [9.18, 8.419, 6.162], [9.658, 9.838, 5.486], [4.358, 3.107, 6.466], [4.987, 6.878, 5.454], [2.139, 1.494, 8.564], [9.517, 5.862, 14.202], [1.559, 10.446, 6.494], [2.423, 0.574, 11.066], [0.732, 6.16, 6.226], [6.57, 6.749, 5.945], [5.208, 7.966, 9.18], [3.713, 6.039, 6.117], [9.44, 8.628, 7.781], [3.912, 6.239, 7.721], [6.306, 1.231, 14.539], [4.134, 9.169, 9.307], [2.324, 6.493, 11.538], [8.556, 4.02, 8.542], [9.779, 0.637, 7.73], [5.221, 3.456, 14.055], [9.785, 6.455, 12.698], [2.232, 6.563, 5.724], [0.401, 2.027, 10.421], [5.436, 5.228, 9.604], [8.532, 8.583, 11.753], [8.904, 3.457, 10.099], [9.895, 7.713, 11.708], [7.074, 5.351, 5.294], [8.817, 5.601, 8.865], [9.075, 4.332, 14.221], [9.993, 3.36, 6.057], [0.606, 4.757, 9.741], [5.305, 2.502, 10.392], [3.708, 4.437, 5.769], [0.667, 9.998, 9.533], [3.584, 1.677, 6.377], [0.985, 4.034, 11.948], [7.146, 3.866, 5.963], [3.217, 4.126, 10.44], [2.152, 0.721, 13.556], [8.613, 10.274, 9.883], [2.259, 8.11, 11.5], [5.812, 2.971, 5.732], [8.946, 6.016, 18.647], [0.857, 6.3, 24.302], [7.861, 6.299, 24.295], [4.36, 10.18, 22.825], [6.11, 2.345, 23.925], [7.86, 10.182, 22.826], [6.11, 3.816, 22.532], [9.612, 6.344, 22.34], [9.609, 2.345, 23.932], [8.583, 2.553, 20.333], [6.1, 9.238, 19.402], [8.252, 3.331, 17.84], [2.684, 9.826, 19.792], [6.111, 6.343, 22.34], [9.61, 3.816, 22.541], [4.45, 6.496, 17.183], [2.329, 7.887, 19.779], [5.681, 5.082, 17.951], [1.521, 4.864, 16.31], [7.86, 4.93, 22.822], [7.856, 3.493, 24.352], [0.313, 6.074, 15.165], [0.86, 4.932, 22.828], [9.293, 3.33, 15.937], [2.649, 5.793, 17.896], [0.853, -0.214, 20.681], [6.259, 3.137, 17.833], [2.454, 5.944, 20.003], [6.114, 3.663, 19.825], [6.566, 8.452, 14.017], [2.606, 1.096, 22.343], [2.609, 9.068, 22.541], [9.722, 0.859, 20.174], [0.478, 5.439, 20.416], [3.551, 0.065, 15.838], [0.858, 10.183, 22.828], [6.112, 1.093, 22.342], [6.126, 5.836, 19.946], [2.606, 6.347, 22.344], [9.633, 8.599, 18.978], [4.36, 4.931, 22.824], [4.333, 5.492, 20.703], [4.362, 6.297, 24.298], [10.461, 4.354, 17.409], [9.609, 9.067, 22.536], [4.361, 3.49, 24.351], [7.48, 9.39, 17.882], [6.111, 9.065, 22.536], [6.702, 1.941, 20.556], [7.805, 0.004, 20.638], [7.269, 7.722, 20.243], [0.859, 1.05, 24.303], [7.093, 3.294, 15.724], [9.176, 7.023, 20.238], [2.61, 2.344, 23.928], [4.407, 9.783, 18.159], [7.858, 8.741, 24.353], [0.857, 8.742, 24.353], [4.546, 9.919, 20.673], [5.712, 6.029, 13.78], [9.484, 4.183, 19.256], [2.608, 7.595, 23.929], [4.36, 8.74, 24.352], [0.86, 3.493, 24.355], [3.726, 5.269, 15.499], [7.86, 1.05, 24.302], [6.21, 1.291, 18.811], [4.359, 1.048, 24.297], [2.61, 3.817, 22.539], [9.609, 1.096, 22.346], [6.11, 7.593, 23.925], [9.609, 7.594, 23.926], [0.777, 8.543, 12.013], [0.926, 3.325, 15.258], [6.838, 0.47, 11.543], [3.498, 8.155, 16.488], [3.419, 9.6, 16.975], [6.066, 6.994, 16.015], [3.005, 0.212, 12.467], [9.032, 9.452, 17.838], [2.032, 2.627, 19.016], [4.944, 2.474, 16.345], [8.027, 5.197, 20.717], [9.471, 9.172, 16.416], [2.048, 9.883, 17.689], [9.469, 0.398, 18.232], [9.501, 1.445, 15.606], [1.408, 1.136, 15.806], [0.487, 2.481, 19.439], [8.122, 10.264, 14.697], [6.608, 7.079, 14.608], [2.113, 2.797, 17.485], [8.11, 6.65, 14.667], [5.214, 7.426, 18.859], [5.879, 2.535, 15.128], [2.76, 1.374, 19.42], [3.184, 9.146, 12.469], [2.559, 3.842, 19.712]]}, "notes_on_the_results": {"known_limit": "Where our DFT code holds a lanthanide's 4f shell in the core, it uses pslibrary's PAW files with an added f projector. That projector was set by agreement with VASP, so a repeat in VASP isn't wholly independent. "}, "run_times": ["melt and quench of 2 cells with the learned potential PET-MAD, 64 runs (170 atoms): 2,153 to 7,219 s each on 4 vCPUs (AMD EPYC, Intel Xeon).", "r²SCAN relaxation in our DFT code, 128 runs (170 atoms): 154 to 1,458 s each on 16 vCPUs (AMD EPYC, Intel Xeon).", "HSE06 single point in our DFT code, 4 runs (170 atoms): 589 to 889 s each on 16 vCPUs (AMD EPYC, Intel Xeon)."]}